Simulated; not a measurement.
{"formula": "WRhPdPt", "space_group": "P4mm", "property": "orbital make-up of the electronic states", "method": {"name": "r²SCAN, with Löwdin's projections of the states", "program": "our DFT code", "known_error": "In our tests on 61 crystals, our DFT code and VASP agreed within 0.05 eV on a centre and 1 point on a share nine times in ten, but another choice of orbitals often changes a share by 10 to 60% of itself, and typically moves a centre by 0.1 eV, or by 0.3 for an early metal's d and 0.7 for a metal's p."}, "notes": ["Our DFT code projects the states on free atoms' orbitals, made orthogonal by Löwdin's method, and our own script averages over energy, so counts and shares are approximate.", "A shell's centre is the mean energy of the middle 80% of its filled states, over all its element's atoms, and its marks are the means around their 10% and 90% points. Its count includes its share of the bonds, so a formally empty shell has one too.", "Energies are from the Fermi level, and states are counted down to −12 eV, or −17 for W 5d. A shell may have gaps between its marks, so its centre is a mean and needn't be a level. Weight in a distant band can pull a mark far out, and the centre too.", "Densities of states are of both spins, and are converged to about 5%, except beside narrow peaks and in dips. Those at the Fermi level are averaged over about 0.1 eV, so beside a steep edge they take in its tail.", "The rest of the states lies in shells that aren't named, such as most elements' outer s, or in no orbital, as between the atoms. Most metals' empty p shells aren't projected on, so their neighbours' counts and shares take in part of that weight.", "These states are calculated without spin–orbit coupling, which would split Pt 5d and W 5d."], "values": {"filled_shells": {"W 5d": {"electrons_per_atom": 4.8, "centre_eV": -3.43, "lower_mark_eV": -6.2, "upper_mark_eV": -0.7}, "Rh 4d": {"electrons_per_atom": 8.2, "centre_eV": -3.01, "lower_mark_eV": -5.2, "upper_mark_eV": -0.8}, "Pd 4d": {"electrons_per_atom": 9.3, "centre_eV": -2.64, "lower_mark_eV": -4.9, "upper_mark_eV": -0.8}, "Pt 5d": {"electrons_per_atom": 8.9, "centre_eV": -4.0, "lower_mark_eV": -6.3, "upper_mark_eV": -1.4}}, "states_at_the_fermi_level_per_eV_per_atom": 0.72, "mean_states_per_eV_per_atom_in_ranges_from_the_fermi_level": {"−1.5 to 0 eV": 1.11, "−0.3 to 0 eV": 0.73, "0 to 0.3 eV": 0.74, "0 to 1.5 eV": 0.64}, "shares_at_the_fermi_level_percent": {"Rh 4d": 25, "W 5d": 24, "Pd 4d": 21, "Pt 5d": 16, "the rest": 14}, "states_at_the_fermi_level_per_eV_per_atom_of_its_element": {"W 5d": 0.7, "Rh 4d": 0.72, "Pd 4d": 0.6, "Pt 5d": 0.47}}, "structure": {"cell": {"a": 2.763, "c": 7.815}, "sites": [["W", "1a", 0, 0, 0], ["Rh", "1b", 0.5, 0.5, 0.2299], ["Pd", "1a", 0, 0, 0.4886], ["Pt", "1b", 0.5, 0.5, 0.7533]], "relaxed_in": "r²SCAN", "starting_structure": "a calculated one from the Alexandria database"}, "ground_state": {"method": "r²SCAN", "program": "our DFT code", "energy_above_hull_meV_per_atom": 63, "magnetic_order": "none"}, "notes_on_the_results": {"notes": ["Within 1.5 eV of the Fermi level the density of states, per eV and atom and averaged over about 0.1 eV, is highest (1.49) at −1.40 eV. Within 1.5 eV of the Fermi level it is lowest (0.51) at +1.00 eV."]}, "run_times": {"this_property": ["Our DFT code, r²SCAN single point with density of states (4 atoms, 845 k-points, 5,184-point k-mesh for the density of states): 28 s on 4 vCPUs (AMD EPYC)."]}}